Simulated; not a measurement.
{"formula": "K2EuSiSe5", "space_group": "P2_1/c", "property": "band gap", "method": {"name": "HSE06, without phonons or spin–orbit coupling", "program": "our DFT code", "known_error": "In our tests on three rock-salt chalcogenides of divalent europium, HSE06's gap was 1 to 1.5 eV narrower than the measured one, and we have no test on its other compounds."}, "notes": ["The least direct gap is taken within one spin.", "With divalent europium this gap depends on the code: VASP's is usually about 0.3 eV narrower than our DFT code's.", "HSE06's band edges were sought on its k-mesh, at points where the ground state's bands lie at or near their edges, and where its own levels pointed to a narrower gap. So a place that symmetry doesn't fix is usually taken from those bands, and is only rough.", "HSE06 with spin–orbit coupling isn't set up here for magnets.", "Coordinates of k are in the reciprocal axes of the conventional cell.", "The remaining notes are on the crystal's structure and ground state.", "r²SCAN can make the volume of a compound of divalent Eu 5% too small.", "r²SCAN puts europium's filled 4f states too high, so the real gap may be much wider than r²SCAN's.", "r²SCAN+rVV10 can choose the wrong magnetic order, or give one to a crystal that really has none."], "caution": "The crystal's structure or ground state is in some doubt; see the notes after the results.", "values": {"band_gap_eV": 1.94, "gap_type": "indirect, but nearly direct", "valence_top_at": "zone-boundary point k = (0, 0.5, 0)", "conduction_bottom_at": "near k = (0.3, 0, 0.25)", "least_direct_gap_eV": 1.95, "least_direct_gap_at": "near k = (0.3, 0, 0.25)", "band_gap_with_spin_orbit_eV": null}, "measured": ["Measured: band gap 2.0 eV (monoclinic)."], "structure": {"cell": {"a": 11.621, "b": 9.776, "c": 8.822, "beta": 91.28}, "sites": [["K", "4e", 0.0535, 0.1985, 0.0364], ["K", "4e", 0.196, 0.5555, 0.8681], ["Eu", "4e", 0.4855, 0.2308, 0.1004], ["Si", "4e", 0.2525, 0.02, 0.792], ["Se", "4e", 0.0739, 0.5141, 0.1941], ["Se", "4e", 0.2466, 0.6293, 0.496], ["Se", "4e", 0.2868, 0.2406, 0.8531], ["Se", "4e", 0.3997, 0.5393, 0.1376], ["Se", "4e", 0.4151, 0.5629, 0.6652]], "relaxed_in": "r²SCAN+rVV10", "starting_structure": "a measured one from the Crystallography Open Database"}, "ground_state": {"method": "r²SCAN+rVV10", "program": "our DFT code", "energy_above_hull_meV_per_atom": 21, "band_gap_eV": 0.43, "magnetic_order": "ferromagnetic", "kind_of_order_is_decided_in_this_method": false}, "notes_on_the_results": {"notes": ["Both edges belong to the majority spin.", "The remaining notes are on the crystal's structure and ground state.", "The magnetic order is undecided, since the lowest states are too close to rank with confidence."]}, "run_times": {"this_property": ["Our DFT code, HSE06 single point with band energies (36 atoms, 4 k-points, bands at 7 k-points, spin-polarised): 1.7 min on 32 vCPUs (AMD EPYC)."]}}